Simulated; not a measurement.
{"formula": "CuAuSe2S2", "space_group": "P2_1/m", "property": "Bader charges", "method": {"name": "r²SCAN, with Bader's analysis of the density", "program": "our DFT code", "known_error": "In our tests on over 100 crystals, our DFT code's and VASP's mean charges of an element differed by 0.01 e in the median, and by about 0.3 e at most, in perchlorates, where our DFT code's match a calculation with all the electrons."}, "notes": ["Sites are numbered by element in the order of the structure's list, and are given only where an element's atoms differ by 0.05 e or more.", "A Bader charge is not an oxidation state: in a salt it's usually smaller, and in an alloy it also counts how the atoms share the space.", "Our own script averages the atoms' charges, and gives any maximum of the density on a bond between two like atoms of a non-metal or metalloid to those atoms.", "The values leave out spin–orbit coupling.", "The remaining notes are on the crystal's structure and ground state.", "r²SCAN puts Cu's and Ag's filled d levels too high, so such a compound's gap is typically 0.6 to 1.1 eV too narrow, and can close."], "values": {"mean_charges_e": {"Cu": 0.51, "Au": 0.29, "Se": -0.01, "S": -0.39}, "charges_of_unlike_sites_e": {"S1": -0.3, "S2": -0.47}, "mean_basin_volumes_Å3": {"Cu": 13.7, "Au": 21.9, "Se": 23.2, "S": 21.9}}, "structure": {"cell": {"a": 4.376, "b": 7.243, "c": 7.947, "beta": 92.81}, "sites": [["Cu", "2e", 0.4926, 0.25, 0.34], ["Au", "2a", 0, 0, 0], ["Se", "4f", 0.1118, 0.5031, 0.3101], ["S", "2e", 0.5849, 0.25, 0.6278], ["S", "2e", 0.6802, 0.25, 0.0744]], "relaxed_in": "r²SCAN", "starting_structure": "a calculated one from the Open Quantum Materials Database"}, "ground_state": {"method": "r²SCAN", "program": "our DFT code", "energy_above_hull_meV_per_atom": 42, "magnetic_order": "none"}, "run_times": {"this_property": ["Our DFT code, r²SCAN single point with Bader charges (12 atoms, 160 k-points): 46 s on 4 vCPUs (AMD EPYC)."]}}